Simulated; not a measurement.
{"formula": "C6H20N2O8P2", "space_group": "P2_1/c", "property": "Bader charges", "method": {"name": "r²SCAN+rVV10, with Bader's analysis of the density", "program": "our DFT code", "known_error": "In our tests on over 100 crystals, our DFT code's and VASP's mean charges of an element differed by 0.01 e in the median, and by about 0.3 e at most, in perchlorates, where our DFT code's match a calculation with all the electrons."}, "notes": ["Sites are numbered by element in the order of the structure's list, and are given only where an element's atoms differ by 0.05 e or more.", "A Bader charge is not an oxidation state: in a salt it's usually smaller, and in an alloy it also counts how the atoms share the space.", "Our own script averages the atoms' charges, and gives any maximum of the density on a bond between two like atoms of a non-metal or metalloid to those atoms.", "The remaining notes are on the crystal's structure and ground state.", "In a crystal of molecules, the gap in r²SCAN+rVV10 was typically 35 to 45% narrower than by G₀W₀ in our tests."], "structure": {"cell": {"a": 6.224, "b": 8.496, "c": 11.682, "beta": 102.18}, "sites": [["C", "4e", 0.0029, 0.1069, 0.0967], ["C", "4e", 0.1738, 0.1206, 0.0216], ["C", "4e", 0.2128, 0.5402, 0.472], ["H", "4e", 0.0672, 0.0329, 0.1728], ["H", "4e", 0.1076, 0.1845, 0.6866], ["H", "4e", 0.108, 0.6615, 0.9257], ["H", "4e", 0.1152, 0.2043, 0.9503], ["H", "4e", 0.1454, 0.7461, 0.7999], ["H", "4e", 0.2802, 0.6206, 0.5439], ["H", "4e", 0.3277, 0.1677, 0.0732], ["H", "4e", 0.3305, 0.5302, 0.4152], ["H", "4e", 0.3204, 0.0397, 0.4265], ["H", "4e", 0.4945, 0.1585, 0.7542], ["P", "4e", 0.3977, 0.5687, 0.155], ["O", "4e", 0.2595, 0.5403, 0.0342], ["O", "4e", 0.3384, 0.7151, 0.2157], ["O", "4e", 0.3508, 0.078, 0.3492], ["O", "4e", 0.3715, 0.0757, 0.7364], ["N", "4e", 0.0377, 0.7349, 0.8565]], "relaxed_in": "r²SCAN+rVV10", "starting_structure": "a measured one from the Crystallography Open Database"}, "values": {"mean_charges_e": {"C": 0.11, "H": 0.3, "P": 3.87, "O": -1.52, "N": -1.18}, "charges_of_unlike_sites_e": {"C1": 0.31, "C2": 0.01, "C3": 0.0, "H1": 0.05, "H2": 0.49, "H3": 0.52, "H4": 0.02, "H5": 0.52, "H6": 0.03, "H7": 0.02, "H8": 0.05, "H9": 0.67, "H10": 0.68, "O1": -1.54, "O2": -1.54, "O3": -1.48, "O4": -1.49}, "mean_basin_volumes_Å3": {"C": 7.7, "H": 4.1, "P": 2.9, "O": 17.4, "N": 13.3}}, "ground_state": {"method": "r²SCAN+rVV10", "program": "our DFT code", "energy_above_hull_meV_per_atom": 39, "magnetic_order": "none"}, "run_times": {"this_property": ["Our DFT code, r²SCAN+rVV10 single point with Bader charges (76 atoms, 72 k-points): 45 s on 16 vCPUs (Intel Xeon)."]}}